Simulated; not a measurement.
{"material": "amorphous In₃₅Si₃₀Sn₁₈Ga₁₇ oxide", "family": "amorphous oxide semiconductors", "design": {"base": "In", "second": "Si", "second_percent": 30, "third": "Sn", "third_percent": 18, "fourth": "Ga", "fourth_percent": 17}, "nominal_atomic_percent": {"Ga": 6.2, "In": 12.77, "O": 63.5, "Si": 10.95, "Sn": 6.57}, "method": "The learned potential PET-MAD-S 1.6 cooled 6 melts of about 100 atoms (starting temperature 3400 to 4400 K) at 75 to 98 K/ps, with its pressure corrected to DFT's, to 45% of their starting temperature, and then to 300 K in a few ps. r²SCAN+rVV10 then relaxed each glass's atoms and volume at 0 K. Springs kept the hot anions from pairing. So fast a quench leaves more disorder than a real glass has, and the composition may really crystallise or unmix. VASP then calculated the cells in r²SCAN+rVV10 at one k-point, without spin. A cell counts as relaxed if no force is over 0.15 eV/Å. A learned potential proposes how the ions follow a strain or a field, and directions in which it slides are pinned. That can leave one cell's modulus a fifth too high. The moduli are Voigt's averages, an upper bound. Neighbours are counted within 1.32 times the cation's usual distance to its three nearest anions, and their means are over the cations. The mean bond length averages each kind of bond's median. The formation energy is from the elements' crystals and molecules, whose runs had their own cutoff and k-meshes, with no correction. The electrons' responses are plain r²SCAN's. The spectrum is of independent electrons on a finer mesh, with the empty bands raised by HSE06's shift. Tauc's line is fitted where α is 30,000 to 200,000 per cm, and no gap is given where it ends well below the cells' lowest transitions. The index is at 633 nm, from ε∞ in a finite field, with that spectrum's dispersion.", "check_against_measurements": {"summary": "Against measurements on dense films and bulk glasses of oxides and oxynitrides, this method's mean error, and its root-mean-square error in a change, were: density 1% low and 5% (45 cases); Young's modulus 18% low and 21% (29 cases); index 1% high and 3% (34 cases); dielectric constant κ 3% low and 37% (76 cases); Tauc gap 13% low and 23% (31 cases, and 1 with no value). Over amorphous materials of all sorts, they were 1% high and 2% for 50 bond lengths, and 1% high and 13% for 53 coordination numbers. No formation energy or thermal conductivity was compared.", "properties": {"density": {"bar": "met", "least_change_taken_as_resolved": "12%"}, "Young's modulus": {"bar": "missed, with an error in a change of 21% (23% among films), against a bar of 11% and 64% for predicting no change", "least_change_taken_as_resolved": "26%"}, "refractive index": {"bar": "missed, with an error in a change of 4.1% among films, against a bar of 3.5% and 19% for predicting no change", "least_change_taken_as_resolved": "7%"}, "dielectric constant κ": {"bar": "missed, with an error in a change of 37% (45% among films), against a bar of 15% and 90% for predicting no change", "least_change_taken_as_resolved": "57%"}, "mean bond length": {"bar": "missed, with an error in a change of 2.7% among films, against a bar of 2% and 22% for predicting no change", "least_change_taken_as_resolved": "4%"}, "mean coordination number": {"bar": "missed, with an error in a change of 13% (15% among films), against a bar of 10% and 69% for predicting no change", "least_change_taken_as_resolved": "17%"}}}, "density_g_per_cm3": {"mean": 5.145, "standard_error": 0.061, "cells": 6}, "youngs_modulus_gpa": {"mean": 100.335, "standard_error": 5.296, "cells": 6}, "refractive_index": {"mean": 1.847, "standard_error": 0.011, "cells": 4}, "static_dielectric_constant": {"mean": 10.463, "standard_error": 0.331, "cells": 4}, "tauc_gap_ev": {"mean": 3.237, "standard_error": 0.064, "cells": 4}, "mean_coordination": {"mean": 5.005, "standard_error": 0.04, "cells": 6}, "mean_bond_length_angstrom": {"mean": 1.974, "standard_error": 0.002, "cells": 6}, "formation_energy_ev_per_atom": {"mean": -2.169, "standard_error": 0.006, "cells": 6}, "reuss_lower_bound_on_youngs_modulus_gpa": 90.223, "neighbours": {"Ga": {"O": {"number": 4.595, "median_distance_angstrom": 1.895}}, "In": {"O": {"number": 5.701, "median_distance_angstrom": 2.168}}, "O": {"Ga": {"number": 0.444, "median_distance_angstrom": 1.895}, "In": {"number": 1.146, "median_distance_angstrom": 2.168}, "Si": {"number": 0.692, "median_distance_angstrom": 1.631}, "Sn": {"number": 0.593, "median_distance_angstrom": 2.059}}, "Si": {"O": {"number": 4.015, "median_distance_angstrom": 1.631}}, "Sn": {"O": {"number": 5.675, "median_distance_angstrom": 2.059}}}, "spectrum": {"note": "Near and below the gap it includes the defect states that so fast a quench leaves.", "photon_energy_ev": [2.2, 2.7, 3.2, 3.7, 4.2, 4.7, 5.2, 5.7, 6.2], "epsilon_2": [0.0, 0.0, 0.013, 0.096, 0.282, 0.589, 0.884, 1.077, 1.323]}, "notes_on_the_results": {"remarks": ["HSE06's highest filled and lowest empty levels at Γ, which may be a defect's, lie 3.18, 2.97, 2.96, 3.13 eV apart in the cells. It puts the six levels on each side of the gap 1.17 eV further apart, on average, than r²SCAN does.", "Tauc's line is fitted to the cells' mean r²SCAN spectrum of independent electrons, raised by that much, where α is 30,000 to 200,000 cm⁻¹. α first reaches 10,000 cm⁻¹ at 3.75 eV and 100,000 cm⁻¹ at 5.10 eV.", "The cells' own indices are 1.857, 1.864, 1.815, 1.853, and those cells' mean density is 5.081 g/cm³."]}, "run_times": ["melt and quench on the learned potential PET-MAD-S 1.6 (with VASP's single points, to correct its pressure), 6 runs (99 to 104 atoms): 3,013 to 6,318 s each on 16 vCPUs (AMD EPYC, Intel Xeon).", "r²SCAN+rVV10 relaxation in VASP, 6 runs (99 to 104 atoms): 968 to 8,436 s each on 16 vCPUs (AMD EPYC, Intel Xeon).", "r²SCAN response to a field in VASP, 4 runs (99 to 104 atoms): 2,046 to 2,713 s each on 16 vCPUs (AMD EPYC).", "r²SCAN+rVV10 force constants in VASP, 4 runs (99 to 104 atoms): 1,353 to 2,428 s each on 16 vCPUs (AMD EPYC, Intel Xeon).", "r²SCAN+rVV10 elastic constants in VASP, 6 runs (99 to 104 atoms): 2,534 to 3,708 s each on 16 vCPUs (AMD EPYC).", "HSE06 levels in VASP, 4 runs (99 to 104 atoms): 257 to 368 s each on 16 vCPUs (AMD EPYC, Intel Xeon).", "r²SCAN optical spectrum in VASP, 4 runs (99 to 104 atoms): 1,806 to 2,515 s each on 16 vCPUs (AMD EPYC, Intel Xeon)."]}